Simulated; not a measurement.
{"formula": "NaPtPb2", "space_group": "Cmcm", "property": "orbital make-up of the electronic states", "method": {"name": "r²SCAN, with Löwdin's projections of the states", "program": "our DFT code", "known_error": "In our tests on 61 crystals, our DFT code and VASP agreed within 0.05 eV on a centre and 1 point on a share nine times in ten, but another choice of orbitals often changes a share by 10 to 60% of itself, and typically moves a centre by 0.1 eV, or by 0.3 for an early metal's d and 0.7 for a metal's p."}, "notes": ["Our DFT code projects the states on free atoms' orbitals, made orthogonal by Löwdin's method, and our own script averages over energy, so counts and shares are approximate.", "A shell's centre is the mean energy of the middle 80% of its filled states, over all its element's atoms, and its marks are the means around their 10% and 90% points. Its count includes its share of the bonds, so a formally empty shell has one too.", "Energies are from the Fermi level, and states are counted down to −12 eV, or −17 for Pb 6s and Pb 6p. A shell may have gaps between its marks, so its centre is a mean and needn't be a level. Weight in a distant band can pull a mark far out, and the centre too.", "Densities of states are of both spins, and are converged to about 5%, except beside narrow peaks and in dips. Those at the Fermi level are averaged over about 0.1 eV, so beside a steep edge they take in its tail.", "The rest of the states lies in shells that aren't named, such as most elements' outer s, or in no orbital, as between the atoms. Most metals' empty p shells aren't projected on, so their neighbours' counts and shares take in part of that weight.", "These states are calculated without spin–orbit coupling, which would split Pb 6p and Pt 5d."], "structure": {"cell": {"a": 4.412, "b": 11.224, "c": 8.052}, "sites": [["Na", "4c", 0, 0.0661, 0.25], ["Pt", "4c", 0, 0.7891, 0.25], ["Pb", "8f", 0, 0.3565, 0.0449]], "relaxed_in": "r²SCAN", "starting_structure": "a calculated one from the Open Quantum Materials Database"}, "values": {"filled_shells": {"Pt 5d": {"electrons_per_atom": 9.1, "centre_eV": -2.91, "lower_mark_eV": -4.1, "upper_mark_eV": -1.7}, "Pb 6s": {"electrons_per_atom": 1.7, "centre_eV": -8.42, "lower_mark_eV": -10.4, "upper_mark_eV": -2.8}, "Pb 6p": {"electrons_per_atom": 2.5, "centre_eV": -2.71, "lower_mark_eV": -6.7, "upper_mark_eV": -0.5}}, "states_at_the_fermi_level_per_eV_per_atom": 0.33, "mean_states_per_eV_per_atom_in_ranges_from_the_fermi_level": {"−1.5 to 0 eV": 0.48, "−0.3 to 0 eV": 0.37, "0 to 0.3 eV": 0.3, "0 to 1.5 eV": 0.31}, "shares_at_the_fermi_level_percent": {"Pb 6p": 61, "Pt 5d": 19, "Pb 6s": 10, "the rest": 10}, "states_at_the_fermi_level_per_eV_per_atom_of_its_element": {"Pt 5d": 0.26, "Pb 6s": 0.07, "Pb 6p": 0.41}}, "ground_state": {"method": "r²SCAN", "program": "our DFT code", "energy_above_hull_meV_per_atom": 0, "magnetic_order": "none"}, "notes_on_the_results": {"notes": ["Within 1.5 eV of the Fermi level the density of states, per eV and atom and averaged over about 0.1 eV, is highest (0.57) at −1.15 eV. Within 1.5 eV of the Fermi level it is lowest (0.24) at +1.45 eV."]}, "run_times": {"this_property": ["Our DFT code, r²SCAN single point with density of states (8 atoms, 405 k-points, 2,048-point k-mesh for the density of states): 30 s on 16 vCPUs (Intel Xeon)."]}}